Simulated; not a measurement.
{"formula": "SrPu2S4", "space_group": "Cmcm", "property": "orbital make-up of the electronic states", "method": {"name": "r²SCAN+rVV10, with Löwdin's projections of the states", "program": "our DFT code", "known_error": "In our tests on 61 crystals, our DFT code and VASP agreed within 0.05 eV on a centre and 1 point on a share nine times in ten, but another choice of orbitals often changes a share by 10 to 60% of itself, and typically moves a centre by 0.1 eV, or by 0.3 for an early metal's d and 0.7 for a metal's p."}, "notes": ["Our DFT code projects the states on free atoms' orbitals, made orthogonal by Löwdin's method, and our own script averages over energy, so counts and shares are approximate.", "A shell's centre is the mean energy of the middle 80% of its filled states, over all its element's atoms, and its marks are the means around their 10% and 90% points. Its count includes its share of the bonds, so a formally empty shell has one too.", "Energies are from the valence-band top, and states are counted down to −12 eV, or −17 for Pu 6d and S 3p. A shell may have gaps between its marks, so its centre is a mean and needn't be a level. Weight in a distant band can pull a mark far out, and the centre too.", "In reality the 5f states of Pu are much changed by spin–orbit coupling and by correlation, which are left out, so their figures are only a rough guide.", "The shares of the highest filled and the lowest empty state are means over any states that are degenerate with them. Those within 0.3 eV can differ, since a flatter band nearby can outweigh that state.", "The rest of the states lies in shells that aren't named, such as most elements' outer s, or in no orbital, as between the atoms. Most metals' empty p shells aren't projected on, so their neighbours' counts and shares take in part of that weight.", "The empty d shell of Sr is projected on for the shares, and not for the counts.", "The d shells of Sr and Pu are wide enough to take in part of the neighbours' states, so their weight in the filled states can be too high.", "The remaining notes are on the crystal's structure and ground state.", "A partly filled 5f shell has several states in r²SCAN, and a calculation can end in one that is up to 0.1 eV per atom above the lowest, with another gap and another ranking of the magnetic orders.", "r²SCAN puts the filled 5f levels of plutonium too high and the empty ones too low, so the real gap may be much wider than r²SCAN's.", "The ground state's band edges weren't searched for again with spin–orbit coupling, so its gap with that may be too wide. The ground state's two gaps alone don't show whether spin–orbit coupling has inverted the bands.", "With spin–orbit coupling a gap in r²SCAN+rVV10 is usually too narrow, unless the bands are inverted, so it needn't be nearer the real one than the gap without.", "r²SCAN+rVV10 can choose the wrong magnetic order, or give one to a crystal that really has none."], "caution": "The crystal's structure or ground state is in some doubt; see the notes after the results.", "structure": {"cell": {"a": 4.016, "b": 13.484, "c": 13.3}, "sites": [["Sr", "4c", 0, 0.116, 0.25], ["Pu", "8f", 0, 0.3682, 0.0682], ["S", "4a", 0, 0, 0], ["S", "4c", 0, 0.4602, 0.25], ["S", "8f", 0, 0.2675, 0.6159]], "relaxed_in": "r²SCAN+rVV10", "starting_structure": "a calculated one from the Alexandria database"}, "values": {"filled_shells": {"Pu 6d": {"electrons_per_atom": 2.0, "centre_eV": null, "lower_mark_eV": null, "upper_mark_eV": -2.1}, "Pu 5f": {"electrons_per_atom": 5.3, "centre_eV": -0.87, "lower_mark_eV": -2.5, "upper_mark_eV": -0.2}, "S 3p": {"electrons_per_atom": 4.7, "centre_eV": -3.0, "lower_mark_eV": -4.2, "upper_mark_eV": -1.8}}, "shares_within_0.3_eV_of_the_valence_band_top_percent": {"Pu 5f": 91, "S 3p": 6, "Pu 6d": 2, "the rest": 1}, "shares_within_0.3_eV_of_the_conduction_band_bottom_percent": {"Pu 5f": 86, "Pu 6d": 9, "S 3p": 3, "Sr 4d": 1, "the rest": 1}, "shares_of_the_highest_filled_state_percent": {"Pu 5f": 74, "S 3p": 20, "Pu 6d": 3, "Sr 4d": 1, "the rest": 2}, "shares_of_the_lowest_empty_state_percent": {"Pu 6d": 53, "Pu 5f": 32, "Sr 4d": 6, "S 3p": 5, "the rest": 4}}, "ground_state": {"method": "r²SCAN+rVV10", "program": "our DFT code", "energy_above_hull_meV_per_atom": 49, "magnetic_order": "antiferromagnetic"}, "notes_on_the_results": {"notes": ["Part of Pu 6d lies far down, among the s bands, which pull its lower mark down to −12.7 eV, and can pull its centre too, which comes out at −5.02 eV, so neither is given as a value.", "The remaining notes are on the crystal's structure and ground state.", "The ground state's moments on plutonium are the spins alone, without the orbital moments that spin–orbit coupling brings. The real moments on plutonium, and their order, may be quite different, or they may vanish.", "Against the structure on which the magnetic orders were first compared, the lowest one's relaxation strains the crystal by up to 1.6% and shifts atoms by up to 0.07 Å."]}, "run_times": {"this_property": ["Our DFT code, r²SCAN+rVV10 single point with density of states, 2 runs (28 atoms, 63 k-points, 350-point k-mesh for the density of states, spin-polarised): 2.1 to 8.8 min each on 16 vCPUs.", "Of these, the runs added for the analysis of the shells (methods run: r²SCAN+rVV10) used 34 vCPU-minutes.", "Of these, the runs added for the analysis of the band edges (methods run: r²SCAN+rVV10) used 2.3 vCPU-hours.", "A calculation may also rest on runs that weren't added for it."]}}